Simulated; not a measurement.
{"fragment": "I", "formula": "I", "covered_by": "Si*, 21 in the cell, or 13.7 a nm²", "face": "NbSi₂(10-12)", "about": "Part of a network of reactions for the thermal atomic layer deposition of NbSi2 on itself. The slab was cut from the crystal at rev-vdW-DF2's lattice (a = 4.810, c = 6.607 Å), and is 7.6 Å thick, with its lowest 52% of atoms held and Si outermost. In rev-vdW-DF2 it had the lowest surface energy, by only 1 to 3%, of 24 endings of 6 low-index faces that aren't polar, each in its smallest cell, at chemical potentials midway between those of the film's equilibria with its two neighbouring solids. In rev-vdW-DF2's tests of this slab with Cl, CO and an adatom, a finer k-mesh than the energies' moved an energy of adsorption by up to 0.006 eV (0.5%), a wider cell (where the site was the same) by 0.01 eV (1.0%), and more held layers by 0.03 eV (2.5%), where the percentages are of those energies' mean size.", "method": "Plane-wave PAW DFT in our DFT code. rev-vdW-DF2 made the structures and vibrations, from starts that learned potentials proposed, and r²SCAN+rVV10, optB88-vdW and RPBE are single points on those structures. optB88-vdW is close kin to rev-vdW-DF2, so their agreement shows little. RPBE has no dispersion, so it binds large fragments too weakly, to the slab and to each other. A star marks what is adsorbed. Energies are electronic, with no zero-point energy unless they say so. PET-MAD ran with D3 dispersion. The slab is Nb27Si60, with its lowest 45 atoms held, in a cell of 1.53 nm² by 25 Å, with a dipole correction. Its k-mesh is 2×2 shifted for structures and 3×3 shifted for energies, which are extrapolated from a Gaussian smearing of 0.2 eV. Each energy had a search for lower electronic states. rev-vdW-DF2's also tested for a magnet, and the other methods have spin only where it found one. In a bond or a structure the slab's atoms are marked (s) and the layer's (l), and z is from the slab's highest atom under the layer alone. Atoms count as bonded within 1.22 times the sum of their covalent radii plus 0.1 Å, and hollows of different stacking aren't told apart. Wavenumbers are with the slab held still, so by the reduced mass the stretch of a bond to one of its atoms is too low, by up to about half where that atom is much the lighter. The layer is held still too, so the stretch of a heavy atom's bond to one of its light atoms can be several times too low. The layer serves as the surface. Its atoms stay near their places in the lowest arrangement found in which all touch the slab, and none of the slab's moves by over about 1.8 Å. Each energy is taken against that layer alone. Whatever the equation names is added to the whole layer. Whether such a layer would form, or last at a process's temperature, isn't tested here.", "the_layer_alone_in_rev-vdW-DF2": {"copies_by_their_bonds": {"Si to 1 Nb and 1 Si": 9, "Si to 1 Si": 4, "Si to 2 Nb and 2 Si": 2, "Si to 1 Nb and 3 Si": 2, "Si to 1 Nb and 2 Si": 2, "Si to 2 Nb and 1 Si": 1, "Si to 2 Si": 1}, "contacts_of_bonding_length_between_copies": {"Si–Si": 29}}, "known_errors": ["Against 9 binding energies of H, O and small molecules on Ru, Rh and Ir, derived from measurements, the mean absolute error was 0.33 eV (29% of the mean size) in rev-vdW-DF2, 0.49 (43%) in r²SCAN+rVV10, 0.33 (29%) in optB88-vdW and 0.29 (25%) in RPBE. In rev-vdW-DF2, all of them were too strong. RPBE's error is mostly that of NH₃ and two alkanes, which it binds too weakly or not at all. In rev-vdW-DF2, 7 differences between them of over 0.2 eV (0.61 on average) were 25% off, and 100% had the right sign. So rev-vdW-DF2 missed our pass mark (0.2 eV and 25%, with differences under 50% off and 85% right in sign). Trends between faces are barely tested. No measured case had a halogen, a precursor or a large ligand, or was on Mo or a compound.", "That check is of clean faces. Among spectators only two values were checked, water's binding among O on Ru and CO's barrier to burning among O on Rh (with 0.44 of a layer, against the measured 0.5), and the mean absolute error was 0.18 eV (20% of the mean size) in rev-vdW-DF2, 0.33 (37%) in r²SCAN+rVV10, 0.18 (21%) in optB88-vdW and 0.27 (30%) in RPBE. These are too few for a pass.", "A lower arrangement may exist. A fragment that is no step's reactant has seldom had such a start.", "Of 161 random states and tops on covered faces, a search twice as long from another seed found one lower by over 0.1 eV for 29 (18%), by 1.12 eV at most, and only a higher one for 25. It found one for 1 of the 2 that had none.", "In 14 random cases with no spin in the narrower cells, VASP's r²SCAN+rVV10 gave the saddles' heights over their two ends within 0.008 eV of this program's on average (1.0% of their mean size), and 0.04 eV at worst."], "search": "The learned potential PET-MAD relaxed 32 starts. Another learned potential relaxed the lowest again, with more starts. DFT relaxed 4 of the proposed structures.", "reaction": "I(g) → I*", "its_energy_eV": {"covered": {"rev-vdW-DF2": -2.63, "r²SCAN+rVV10": -2.74, "optB88-vdW": -2.74, "RPBE": -2.24, "range": "0.50 eV, 19% of their mean size (0.11 eV without RPBE)", "signs": "agree"}, "clean": {"rev-vdW-DF2": -2.82, "r²SCAN+rVV10": -2.89, "optB88-vdW": -2.77, "RPBE": -2.25}}, "rise_from_the_clean_face_eV": {"rev-vdW-DF2": 0.19, "r²SCAN+rVV10": 0.15, "optB88-vdW": 0.03, "RPBE": 0.01, "range": "0.18 eV, of values near zero (0.16 eV without RPBE)", "signs": "too near zero to tell"}, "in_rev-vdW-DF2": {"bonded": "I to 1 Si", "bonded_on_the_clean_face": "I to 1 Nb and 1 Si", "bonds_to_the_slab_Å": {"I1–Si(l)": [2.51]}, "bader_charge_e": -0.47, "work_function_eV": {"the_layer_alone": 4.68, "with_it": 4.89}, "structure_Å": "I1 0.00 0.00 4.90; Si(l) 0.57 0.17 2.46"}, "notes_on_the_results": {"doubts": ["I* moves an atom of the slab or the layer by 1.17 Å, so it doesn't simply lie on the face as that was cut."]}, "run_times": ["a search for a fragment's layers with the learned potential PET-MAD (120 atoms): 4,608 s on 16 vCPUs (AMD EPYC).", "anneals by molecular dynamics, and relaxations with a learned potential, and not DFT (108 atoms): 109 s on one shared H100.", "relaxations with a learned potential, and not DFT, 2 runs (108 to 109 atoms): 1 to 15 s each on one shared H100.", "rev-vdW-DF2 relaxation of a slab in our DFT code, 9 runs (108 to 109 atoms): 69 to 203 s each on 16 vCPUs (AMD EPYC, Intel Xeon).", "rev-vdW-DF2 single point on a slab in our DFT code, with a search for lower electronic states, 3 runs (108 to 109 atoms): 40 to 369 s each on 16 vCPUs (AMD EPYC, Intel Xeon).", "a search for a fragment's poses with the learned potential PET-MAD (109 atoms): 93 s on 16 vCPUs (AMD EPYC).", "r²SCAN+rVV10 single point on a slab in our DFT code, with a search for lower electronic states, 2 runs (108 to 109 atoms): 116 to 137 s each on 16 vCPUs (AMD EPYC).", "optB88-vdW single point on a slab in our DFT code, with a search for lower electronic states, 2 runs (108 to 109 atoms): 45 to 65 s each on 16 vCPUs (AMD EPYC).", "RPBE single point on a slab in our DFT code, with a search for lower electronic states, 2 runs (108 to 109 atoms): 37 to 105 s each on 16 vCPUs (AMD EPYC, Intel Xeon).", "rev-vdW-DF2 force constants of an adsorbate by finite differences in our DFT code (109 atoms): 97 s on 16 vCPUs (AMD EPYC)."]}